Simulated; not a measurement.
{"formula": "C30H22Br8Cd2N4O12", "space_group": "P-1", "property": "Bader charges", "method": {"name": "r²SCAN+rVV10, with Bader's analysis of the density", "program": "our DFT code", "known_error": "In our tests on over 100 crystals, our DFT code's and VASP's mean charges of an element differed by 0.01 e in the median, and by about 0.3 e at most, in perchlorates, where our DFT code's match a calculation with all the electrons."}, "notes": ["Sites are numbered by element in the order of the structure's list, and are given only where an element's atoms differ by 0.05 e or more.", "A Bader charge is not an oxidation state: in a salt it's usually smaller, and in an alloy it also counts how the atoms share the space.", "Our own script averages the atoms' charges, and gives any maximum of the density on a bond between two like atoms of a non-metal or metalloid to those atoms.", "The remaining notes are on the crystal's structure and ground state.", "The gap in r²SCAN+rVV10 is typically 20 to 30% too narrow, by our tests."], "caution": "The crystal's structure or ground state is in some doubt; see the notes after the results.", "structure": {"cell": {"a": 9.302, "b": 8.705, "c": 13.464, "alpha": 71.21, "beta": 87.48, "gamma": 66.91}, "sites": [["N", "2i", 0.1212, 0.0473, 0.3037], ["N", "2i", 0.1155, 0.1235, 0.131], ["H", "2i", 0.0832, 0.8992, 0.7898], ["H", "2i", 0.125, 0.7246, 0.6491], ["H", "2i", 0.189, 0.4375, 0.0192], ["H", "2i", 0.1229, 0.442, 0.1287], ["H", "2i", 0.176, 0.4034, 0.8575], ["H", "2i", 0.2744, 0.6893, 0.4042], ["H", "2i", 0.3146, 0.5975, 0.5433], ["H", "2i", 0.3, 0.2096, 0.9215], ["H", "2i", 0.3565, 0.0169, 0.3368], ["H", "2i", 0.354, 0.1049, 0.121], ["H", "2i", 0.3892, 0.7523, 0.4702], ["Cd", "2i", 0.0143, 0.2094, 0.9617], ["C", "2i", 0.006, 0.537, 0.3905], ["C", "2i", -0.0079, 0.4275, 0.7276], ["C", "2i", 0.0346, 0.0943, 0.2127], ["C", "2i", 0.0634, 0.0208, 0.405], ["C", "2i", 0.0738, 0.8463, 0.5832], ["C", "2i", 0.1413, 0.8637, 0.488], ["C", "2i", 0.133, 0.3848, 0.5682], ["C", "2i", 0.1388, 0.4206, 0.4599], ["C", "2i", 0.2667, 0.0463, 0.2778], ["C", "2i", 0.2618, 0.0939, 0.1707], ["C", "2i", 0.2873, 0.718, 0.4757], ["C", "2i", 0.3112, 0.8769, 0.9582], ["C", "2i", 0.4097, 0.6815, 0.9795], ["C", "2i", 0.4487, 0.6119, 0.8977], ["C", "2i", 0.4635, 0.5679, 0.0823], ["O", "2i", 0.0218, 0.7124, 0.2178], ["O", "2i", 0.0093, 0.5396, 0.7601], ["O", "2i", 0.1621, 0.5055, 0.0677], ["O", "2i", 0.1638, 0.9197, 0.9664], ["O", "2i", 0.222, 0.3206, 0.928], ["O", "2i", 0.3785, 0.979, 0.9346], ["Br", "2i", 0.3259, 0.3179, 0.402], ["Br", "2i", 0.3143, 0.2359, 0.6633], ["Br", "2i", 0.3827, 0.7697, 0.7582], ["Br", "2i", 0.4152, 0.6659, 0.1913]], "relaxed_in": "r²SCAN+rVV10", "starting_structure": "a measured one from the Crystallography Open Database"}, "values": {"mean_charges_e": {"N": -1.34, "H": 0.29, "Cd": 1.39, "C": 0.38, "O": -1.25, "Br": -0.03}, "charges_of_unlike_sites_e": {"N1": -1.37, "N2": -1.32, "H1": 0.15, "H2": 0.1, "H3": 0.64, "H4": 0.63, "H5": 0.63, "H6": 0.04, "H7": 0.03, "H8": 0.65, "H9": 0.11, "H10": 0.14, "H11": 0.04, "C1": 0.06, "C2": 1.8, "C3": 1.09, "C4": 0.33, "C5": -0.01, "C6": 0.02, "C7": -0.04, "C8": -0.04, "C9": 0.35, "C10": 0.43, "C11": -0.02, "C12": 1.79, "C13": 0.07, "C14": -0.04, "C15": -0.01}, "mean_basin_volumes_Å3": {"N": 12.5, "H": 4.6, "Cd": 15.2, "C": 9.1, "O": 16.8, "Br": 33.8}}, "ground_state": {"method": "r²SCAN+rVV10", "program": "our DFT code", "energy_above_hull_meV_per_atom": 291, "magnetic_order": "none"}, "notes_on_the_results": {"notes": ["The remaining notes are on the crystal's structure and ground state.", "The crystal's relaxation moved far from the starting structure.", "Its cell's b ends 7% shorter than in the measured structure from which it began, which is beyond the usual error."]}, "run_times": {"this_property": ["Our DFT code, r²SCAN+rVV10 single point with Bader charges (78 atoms, 60 k-points): 87 s on 16 vCPUs (AMD EPYC)."]}}